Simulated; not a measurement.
{"formula": "Ba3Mg4Pd4", "space_group": "Immm", "property": "plasma frequency and Fermi velocity", "method": {"name": "r²SCAN", "program": "The DFT code and BoltzTraP2 26.3.1", "known_error": "In our tests on 28 metals, its plasma frequencies missed the measured ones by 13% in the median and were mostly too high, most of all in the magnets Fe and FeSn, at 1.7 and 2.6 times the measured."}, "notes": ["BoltzTraP2 interpolated the bands from 903 irreducible k-points. The sums over the Fermi surface are at 300 K, without spin–orbit coupling. The plasma frequency is Drude's, unscreened. All electrons are taken to have one mean free path λ, which isn't calculated. Correlations that make electrons heavier are left out."], "structure": {"cell": {"a": 4.476, "b": 8.202, "c": 15.194}, "sites": [["Ba", "2a", 0, 0, 0], ["Ba", "4j", 0.5, 0, 0.3821], ["Mg", "8l", 0, 0.3104, 0.3219], ["Pd", "4h", 0, 0.1897, 0.5], ["Pd", "4i", 0, 0, 0.2206]], "relaxed_in": "r²SCAN", "starting_structure": "a calculated one from the Alexandria database"}, "values": {"plasma_frequency_eV": 3.48, "rms_fermi_velocity_1e5_m_per_s": 5.28, "resistivity_times_mean_free_path_1e-16_ohm_m2": 23.0, "lowest_plasma_frequency_eV": 2.46, "highest_plasma_frequency_eV": 3.92, "resistivity_times_mean_free_path_along_best_axis_1e-16_ohm_m2": 18.2, "resistivity_times_mean_free_path_along_worst_axis_1e-16_ohm_m2": 45.7}, "ground_state": {"method": "r²SCAN", "program": "dft", "energy_above_hull_meV_per_atom": 44, "magnetic_order": "none"}, "notes_on_the_results": {"notes": ["The plasma frequency is 3.92 eV along b, 3.85 along a and 2.46 along c, with a root mean square of 3.48. On their own k-mesh, these sums have 0.42 states per eV and atom at the Fermi level.", "The resistivity times λ is 18.2 × 10⁻¹⁶ Ω m² along b, 18.6 along a and 45.7 along c, with a harmonic mean of 23.0."]}, "run_times": {"this_property": ["r²SCAN single point with band energies, 7 runs (11 atoms, 192 k-points): from 8 s (bands at 60 k-points) to 35 s (bands at 320 k-points) on 16 vCPUs, summing to 2.8 min.", "BoltzTraP2, band interpolation and Boltzmann transport, 4 runs (11 atoms, 5 bands): from 4 s (60 irreducible k-points) to 6 s (903 irreducible k-points) on 4 vCPUs (Intel Xeon), summing to 18 s.", "Together these used 45 vCPU-minutes."]}}